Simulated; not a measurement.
{"formula": "Ho3Cu4Sn4", "space_group": "C2/m", "property": "electric field gradients and quadrupole couplings", "method": {"name": "r²SCAN", "program": "our DFT code", "known_error": "In our tests on 74 crystals, 83 quadrupole couplings of various elements lay typically 10% from the measured ones, and within 25% four times in five, though small ones can be far off."}, "notes": ["The gradients are for atoms at rest. Vzz is the tensor's principal value of largest size. A coupling is the size of eQVzz/h, for the isotope's tabulated quadrupole moment Q (Stone, IAEA, INDC(NDS)-0833, 2021). A site's number counts its element's sites in the structure's order.", "Spin–orbit coupling is left out, which can move the gradients at and beside Sn. In our tests it moved some heavy elements' by next to nothing, and Bi's in Bi₂Se₃ by over half.", "In our tests on five metals of lanthanides with 4f in the core, each relaxed in both codes, our DFT code's and VASP's gradients at atoms other than the lanthanide and Pt differed by up to a quarter, and small ones and their asymmetries by more.", "Any hyperfine field from the 4f moments of Ho is left out.", "The remaining notes are on the crystal's structure and ground state.", "Ho is calculated as trivalent, with its 4f electrons held in the core, so their moment and levels are left out. Its PAW file is pslibrary's, regenerated with an added f projector that was set by agreement with VASP.", "r²SCAN puts grey tin, the reference for Sn, about 0.1 eV per atom too far below white tin, the metal (against the real difference in Mehl et al., arXiv:2010.07168). So a metal's formation energy can be about 0.1 eV too high for each Sn atom, as our fit to measured intermetallics also finds, with a wide scatter. That changes its energy above the hull only where elemental Sn is a competing phase.", "The ground state's values with spin–orbit coupling are our DFT code's without it, plus the changes that VASP finds in r²SCAN, since our DFT code can't add it with our PAW files that hold 4f electrons in the core."], "caution": "Some of these results are doubtful; see the notes after them.", "values": {"sites": {"Ho1": {"Vzz_1e21_V_per_m2": null}, "Ho2": {"Vzz_1e21_V_per_m2": null}, "Cu1": {"Vzz_1e21_V_per_m2": -1.59, "asymmetry": 0.63, "Vzz_axis": "at 15° to its shortest bond (to Cu)", "isotope": "63Cu", "quadrupole_coupling_size_MHz": 8.43, "highest_NQR_line_MHz": 4.49}, "Cu2": {"Vzz_1e21_V_per_m2": -1.57, "asymmetry": 0.62, "Vzz_axis": "at 51° to its shortest bond (to Sn)", "isotope": "63Cu", "quadrupole_coupling_size_MHz": 8.38, "highest_NQR_line_MHz": 4.45}, "Sn1": {"Vzz_1e21_V_per_m2": 11.3, "asymmetry": 0.55}, "Sn2": {"Vzz_1e21_V_per_m2": 11.3, "asymmetry": 0.4}}}, "structure": {"cell": {"a": 16.072, "b": 4.417, "c": 6.916, "beta": 114.97}, "sites": [["Ho", "2a", 0, 0, 0], ["Ho", "4i", 0.131, 0, 0.644], ["Cu", "4i", 0.318, 0, 0.6246], ["Cu", "4i", 0.3399, 0, 0.0196], ["Sn", "4i", 0.217, 0, 0.2015], ["Sn", "4i", 0.4913, 0, 0.6942]], "relaxed_in": "r²SCAN", "starting_structure": "a calculated one from the Materials Project"}, "ground_state": {"method": "r²SCAN", "program": "our DFT code", "energy_above_hull_meV_per_atom": 9, "magnetic_order_without_4f_moments": "none"}, "notes_on_the_results": {"notes": ["In 10²¹ V/m², Vzz comes out as −7.6 (asymmetry 0.03) at Ho1 and +4.7 (asymmetry 0.44) at Ho2. That isn't given as a value, since the 4f electrons are frozen as a round shell, which leaves out their own gradient.", "By Löwdin's projections, Cu1's d orbitals hold 9.75 electrons, and dxy + dx²−y² − (dxz + dyz)/2 − dz² is +0.01, with z along the axis of Vzz; Cu2's d orbitals hold 9.74 electrons, and dxy + dx²−y² − (dxz + dyz)/2 − dz² is +0.01, with z along the axis of Vzz. These counts move charge from anions to cations, so they compare only between sites with like neighbours, and to about 0.03 electron. A positive imbalance makes Vzz more positive, but uneven p orbitals, which aren't counted, often outweigh it.", "At Sn1 and Sn2, a coarser mesh of k-points may change the gradient by up to a quarter, or by 0.04 × 10²¹ V/m² where it is small."]}, "run_times": {"this_property": ["Our DFT code, r²SCAN single point with electric field gradients, 2 runs (11 atoms): 21 s (432 k-points) and 34 s (972 k-points) on 16 vCPUs (AMD EPYC).", "Our DFT code, r²SCAN single point (11 atoms, 432 k-points): 29 s on 16 vCPUs (AMD EPYC).", "Together these used 22 vCPU-minutes."]}}